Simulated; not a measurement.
{"formula": "TlAuPuSe3", "space_group": "Cmcm", "property": "Bader charges", "method": {"name": "r²SCAN+rVV10, with Bader's analysis of the density", "program": "our DFT code", "known_error": "In our tests on over 100 crystals, our DFT code's and VASP's mean charges of an element differed by 0.01 e in the median, and by about 0.3 e at most, in perchlorates, where our DFT code's match a calculation with all the electrons."}, "notes": ["A Bader charge is not an oxidation state: in a salt it's usually smaller, and in an alloy it also counts how the atoms share the space.", "Our own script averages the atoms' charges, and gives any maximum of the density on a bond between two like atoms of a non-metal or metalloid to those atoms.", "The values leave out spin–orbit coupling.", "The remaining notes are on the crystal's structure and ground state.", "A partly filled 5f shell has several states in r²SCAN, and a calculation can end in one that is up to 0.1 eV per atom above the lowest, with another gap and another ranking of the magnetic orders.", "r²SCAN puts the filled 5f levels of plutonium too high and the empty ones too low, so the real gap may be much wider than r²SCAN's.", "With spin–orbit coupling a gap in r²SCAN+rVV10 is usually too narrow, so it needn't be nearer the real one than the gap without.", "r²SCAN+rVV10 can choose the wrong magnetic order, or give one to a crystal that really has none."], "caution": "The crystal's structure or ground state is in some doubt; see the notes after the results.", "values": {"mean_charges_e": {"Tl": 0.61, "Au": -0.14, "Pu": 1.78, "Se": -0.75}, "mean_basin_volumes_Å3": {"Tl": 28.8, "Au": 22.7, "Pu": 19.6, "Se": 28.8}}, "structure": {"cell": {"a": 4.179, "b": 14.027, "c": 10.749}, "sites": [["Tl", "4c", 0, 0.2502, 0.25], ["Au", "4c", 0, 0.5587, 0.25], ["Pu", "4a", 0, 0, 0], ["Se", "4c", 0, 0.9337, 0.25], ["Se", "8f", 0, 0.3651, 0.5363]], "relaxed_in": "r²SCAN+rVV10", "starting_structure": "a calculated one from the Alexandria database"}, "ground_state": {"method": "r²SCAN+rVV10", "program": "our DFT code", "energy_above_hull_meV_per_atom": 16, "magnetic_order": "ferromagnetic", "kind_of_order_is_decided_in_this_method": false}, "notes_on_the_results": {"notes": ["The remaining notes are on the crystal's structure and ground state.", "The ground state's moments on plutonium are the spins alone, without the orbital moments that spin–orbit coupling brings. The real moments on plutonium, and their order, may be quite different, or they may vanish.", "The magnetic order is undecided, since the states that were compared may fill their orbitals differently."]}, "run_times": {"this_property": ["Our DFT code, r²SCAN+rVV10 single point with Bader charges (12 atoms, 144 k-points, spin-polarised): 2.6 min on 16 vCPUs (AMD EPYC)."]}}